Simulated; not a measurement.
{"formula": "Ba7Bi4O", "space_group": "C2/m", "property": "Bader charges", "method": {"name": "r²SCAN+rVV10, with Bader's analysis of the density", "program": "our DFT code", "known_error": "In our tests on over 100 crystals, our DFT code's and VASP's mean charges of an element differed by 0.01 e in the median, and by about 0.3 e at most, in perchlorates, where our DFT code's match a calculation with all the electrons."}, "notes": ["Sites are numbered by element in the order of the structure's list, and are given only where an element's atoms differ by 0.05 e or more.", "A Bader charge is not an oxidation state: in a salt it's usually smaller, and in an alloy it also counts how the atoms share the space.", "Our own script averages the atoms' charges, and gives any maximum of the density on a bond between two like atoms of a non-metal or metalloid to those atoms.", "The values leave out spin–orbit coupling.", "The remaining notes are on the crystal's structure and ground state.", "Without spin–orbit coupling, the gap in r²SCAN+rVV10 of a compound of Pb, Bi or Po can be far wider than the real one, as it is in PbTe and Bi₂Te₃.", "With spin–orbit coupling a gap in r²SCAN+rVV10 is usually too narrow, so it needn't be nearer the real one than the gap without."], "structure": {"cell": {"a": 18.306, "b": 5.809, "c": 12.492, "beta": 127.83}, "sites": [["Ba", "2a", 0, 0, 0], ["Ba", "4i", 0.1411, 0, 0.5367], ["Ba", "4i", 0.2907, 0, 0.1395], ["Ba", "4i", 0.4318, 0, 0.7636], ["Bi", "4i", 0.0806, 0, 0.7864], ["Bi", "4i", 0.2215, 0, 0.3361], ["O", "2b", 0, 0.5, 0]], "relaxed_in": "r²SCAN+rVV10", "starting_structure": "a calculated one from the Alexandria database"}, "values": {"mean_charges_e": {"Ba": 1.27, "Bi": -1.86, "O": -1.44}, "charges_of_unlike_sites_e": {"Ba1": 1.34, "Ba2": 1.25, "Ba3": 1.21, "Ba4": 1.31, "Bi1": -1.9, "Bi2": -1.82}, "mean_basin_volumes_Å3": {"Ba": 33.4, "Bi": 66.0, "O": 24.4}}, "ground_state": {"method": "r²SCAN+rVV10", "program": "our DFT code", "energy_above_hull_meV_per_atom": 110, "magnetic_order": "none"}, "run_times": {"this_property": ["Our DFT code, r²SCAN+rVV10 single point with Bader charges (12 atoms, 81 k-points): 15 s on 16 vCPUs (AMD EPYC)."]}}